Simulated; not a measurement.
{"formula": "Sc5MgRu6", "space_group": "Immm", "property": "relaxed structure and formation energy", "method": {"name": "r²SCAN", "program": "dft", "known_error": "On alloys and other crystals with few anions or none in our tests, it missed measured formation enthalpies by 0.05 eV per atom and volumes by 1.5% on average. Its competing phases and elements may have used any of our builds. Put on one zero, their energies agreed within 0.13 meV per atom in nine of ten, but about one magnetic run in fifty ended in another state."}, "notes": ["A learned potential took the relaxation's first steps, and DFT finished it. No distortion of lower symmetry was looked for, except any that an order of spins or orbitals brings, so the crystal may be unstable against one.", "The hull is built from a list of measured and predicted phases of these elements, in the same method. Most of those were relaxed by a learned potential and then loosely by DFT, which in a few left the potential's cell as it was.", "In our tests the cohesive energies of 22 transition metals missed by 0.4 eV per atom on average, and a compound carries its elements' errors in proportion.", "The states at the Fermi level are averaged over about 0.1 eV.", "A label such as Sc1 counts that element's sites, in the structure's order.", "The formation energy is relative to hcp Sc (ferromagnetic in r²SCAN, unlike the real metal; the moments lower that metal by about 40 meV per Sc atom), hcp Mg and hcp Ru.", "Our list of phases has no other structure of this formula, so none was compared."], "values": {"formation_energy_eV_per_atom": -0.428, "energy_above_hull_meV_per_atom": 60, "cohesive_energy_eV_per_atom": 5.4, "band_gap_eV": 0.0, "states_at_fermi_level_per_eV_per_atom": 0.97, "unenhanced_sommerfeld_coefficient_mJ_per_K2_per_mol_of_atoms": 2.28, "density_g_per_cm3": 7.37, "volume_Å3_per_atom": 16.06, "magnetic_order": "none", "dimensions_of_bonding": 3, "is_polar": false, "nearest_neighbours_Å": {"Sc–Ru": 2.72, "Mg–Ru": 2.76}, "neighbours": {"Sc1": "8 Ru (4 at 2.73 and 4 at 2.75 Å), 2 Mg at 3.18 Å and 4 Sc at 3.19 Å", "Sc2": "8 Ru (2 at 2.72, 4 at 2.76 and 2 at 2.81 Å), 2 Mg at 3.13 Å and 4 Sc (2 at 3.18 and 2 at 3.21 Å)", "Sc3": "8 Ru (2 at 2.74 and 6 at 2.75 Å) and 6 Sc (2 at 3.18, 2 at 3.19 and 2 at 3.21 Å)", "Mg": "8 Ru (4 at 2.76 and 4 at 2.77 Å) and 6 Sc (4 at 3.13 and 2 at 3.18 Å)", "Ru1": "6 Sc (2 at 2.72, 2 at 2.73 and 2 at 2.75 Å), 2 Mg at 2.77 Å and 6 Ru (1 at 3.12, 4 at 3.18 and 1 at 3.24 Å)", "Ru2": "7 Sc at 2.74 to 2.81 Å, 1 Mg at 2.76 Å and 6 Ru (1 at 3.17, 4 at 3.18 and 1 at 3.19 Å)"}, "lowest_mixture_of_other_formulas": [{"formula": "ScRu", "space_group": "Pm-3m", "share_of_atoms": 0.778, "formation_energy_eV_per_atom": -0.559, "structure_is_from": "the Materials Project"}, {"formula": "Mg3Ru2", "space_group": "P4_132", "share_of_atoms": 0.139, "formation_energy_eV_per_atom": -0.138, "structure_is_from": "the Materials Project"}, {"formula": "ScRu2", "space_group": "P6_3/mmc", "share_of_atoms": 0.083, "formation_energy_eV_per_atom": -0.404, "structure_is_from": "the Materials Project"}], "energy_above_that_mixture_meV_per_atom": 60}, "structure": {"cell": {"a": 4.492, "b": 6.36, "c": 13.492}, "sites": [["Sc", "2a", 0, 0, 0], ["Sc", "4i", 0, 0, 0.3384], ["Sc", "4j", 0.5, 0, 0.1684], ["Mg", "2d", 0.5, 0, 0.5], ["Ru", "4h", 0, 0.2551, 0.5], ["Ru", "8l", 0, 0.2491, 0.1667]], "relaxed_in": "r²SCAN", "before_relaxation": {"source": "a calculated one from the Alexandria database", "space_group": "Immm", "cell": {"a": 4.51, "b": 6.442, "c": 13.52}, "sites": [["Sc", "2a", 0, 0, 0], ["Sc", "4i", 0, 0, 0.3385], ["Sc", "4j", 0.5, 0, 0.1683], ["Mg", "2d", 0.5, 0, 0.5], ["Ru", "4h", 0, 0.2552, 0.5], ["Ru", "8l", 0, 0.2481, 0.167]]}}, "notes_on_the_results": {"notes": ["No lower state came from starting with parallel or opposed spins."]}, "run_times": {"relaxation_and_ground_state": ["The learned potential PET-MAD, first guess at the structure, which DFT may not use (12 atoms): 14 s on 4 vCPUs (AMD EPYC).", "r²SCAN single point, 17 runs (12 atoms): from 16 s (200 k-points, light settings) to 45 s (200 k-points, spin-polarised, light settings) on 4 vCPUs (AMD EPYC), summing to 8.3 min.", "r²SCAN single point, 3 runs: from 11 s (12 atoms, 480 k-points) to 15 s (24 atoms, 100 k-points, spin-polarised, light settings) on 16 vCPUs (AMD EPYC), summing to 40 s.", "r²SCAN relaxation, 2 runs (12 atoms): 11 s (192 k-points, 5 steps) and 22 s (480 k-points, 6 steps) on 16 vCPUs (AMD EPYC).", "r²SCAN single point with band energies (12 atoms, 240 k-points, bands at 220 k-points): 15 s on 16 vCPUs (AMD EPYC).", "Together these used 58 vCPU-minutes."]}}